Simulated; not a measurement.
{"formula": "C13H9NO6", "space_group": "P-1", "property": "spin–orbit splittings at the band edges", "method": {"name": "r²SCAN with spin–orbit coupling", "program": "dft", "known_error": "In our tests on 11 semiconductors with no atom heavier than tellurium, r²SCAN's split-off energies were typically 5% under the measured ones (in Carrier and Wei, arXiv:cond-mat/0403409), while its gaps are usually too narrow, and its spin splittings have had only one test against measurement (Sakano et al., arXiv:1205.3005)."}, "notes": ["The bands, and so the gap, were made self-consistent with spin–orbit coupling, with no atom moved.", "The crystal has an inversion, which with time reversal keeps every level twofold, so no band's spins are split.", "Coordinates of k are in the reciprocal axes of the conventional cell.", "The remaining notes are on the crystal's structure and ground state.", "In a crystal of molecules, the gap in r²SCAN+rVV10 was typically 35 to 45% narrower than by G₀W₀ in our tests."], "values": {"r²SCAN_gap_without_the_coupling_eV": 2.29, "r²SCAN_gap_with_the_coupling_eV": 2.29, "valence_top_at": "near k = (0.29, −0.21, 0.46)", "conduction_bottom_at": "near k = (0.17, 0, 0)", "valence_spin_splitting_meV": 0, "valence_spin_splitting_coefficient_α_eV_Å": 0, "conduction_spin_splitting_meV": 0, "conduction_spin_splitting_coefficient_α_eV_Å": 0}, "structure": {"cell": {"a": 7.262, "b": 8.096, "c": 9.654, "alpha": 87.34, "beta": 76.57, "gamma": 90.73}, "sites": [["C", "2i", 0.0372, 0.4156, 0.3463], ["C", "2i", 0.0678, 0.0755, 0.1644], ["C", "2i", 0.0792, 0.1858, 0.0381], ["C", "2i", 0.076, 0.6374, 0.1083], ["C", "2i", 0.0822, 0.7491, 0.989], ["C", "2i", 0.1013, 0.4018, 0.8], ["C", "2i", 0.122, 0.5134, 0.6829], ["C", "2i", 0.1905, 0.9159, 0.3406], ["C", "2i", 0.2205, 0.0227, 0.215], ["C", "2i", 0.2136, 0.4551, 0.2556], ["C", "2i", 0.2366, 0.5625, 0.1371], ["C", "2i", 0.2614, 0.2241, 0.9396], ["C", "2i", 0.3561, 0.8661, 0.3991], ["H", "2i", 0.027, 0.3269, 0.4357], ["H", "2i", 0.0883, 0.0477, 0.6843], ["H", "2i", 0.2178, 0.7803, 0.9172], ["H", "2i", 0.262, 0.5419, 0.617], ["H", "2i", 0.3128, 0.8435, 0.5143], ["H", "2i", 0.3623, 0.0593, 0.1588], ["H", "2i", 0.3749, 0.5916, 0.0691], ["H", "2i", 0.4126, 0.7516, 0.3517], ["H", "2i", 0.4706, 0.9588, 0.3714], ["O", "2i", 0.0273, 0.8613, 0.4015], ["O", "2i", 0.1071, 0.9704, 0.7678], ["O", "2i", 0.2593, 0.3321, 0.8235], ["O", "2i", 0.3695, 0.3191, 0.4079], ["O", "2i", 0.4148, 0.1735, 0.9454], ["O", "2i", 0.4783, 0.6289, 0.8113], ["N", "2i", 0.3797, 0.3765, 0.2864]], "relaxed_in": "r²SCAN+rVV10", "starting_structure": "a measured one from the Crystallography Open Database"}, "ground_state": {"method": "r²SCAN+rVV10", "program": "dft", "energy_above_hull_meV_per_atom": 345, "magnetic_order": "none"}, "notes_on_the_results": {"notes": ["Without the coupling, neither edge is a threefold level that lies clear of the other bands, so no split-off energy is given.", "The remaining notes are on the crystal's structure and ground state.", "Its volume ends 8% smaller than in the measured structure from which it began. The calculation leaves out thermal and zero-point expansion."]}, "run_times": {"this_property": ["r²SCAN single point, 2 runs (58 atoms): 7 s (24 k-points) and 45 s (72 k-points) on 16 vCPUs.", "r²SCAN single point with band energies, 3 runs (58 atoms, 24 k-points): from 9 s (bands at 15 k-points) to 23 s (bands at 45 k-points) on 16 vCPUs, summing to 50 s.", "r²SCAN+SOC single point with band energies (58 atoms, 24 k-points, with a search for the band edges over many further k-points): 58 s on 16 vCPUs (Intel Xeon).", "Together these used 43 vCPU-minutes."]}}